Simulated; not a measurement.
{"defect": "interstitial O", "place": "0.5 Å into the Si from interface 2, the lower (001) face of Si under HfSiO₄", "stack": "HfSiO₄ on Si(001)", "series": ["interstitial O in a stack of HfSiO₄ on Si(001), by its depth at interface 2, the lower (001) face of Si under HfSiO₄"], "model": "The clean cell has 234 atoms and is 10.9 × 10.9 Å in the plane. It repeats 17 Å of Si and 16 Å of amorphous HfSiO₄, with no vacuum. The cell is a periodic stack of 17 Å of Si(001), at its own r²SCAN lattice in the plane, and 16 Å of amorphous HfSiO₄, of about 5.5 g/cm³. The channel's two faces have 24 Si–O and 4 Si–H bonds, and 2 Si–Si between their own atoms. The film has just enough oxygen to close every shell. The learned potentials NEP89 and PET-MAD melted the film and cooled it over about 160 ps, with restraints that kept the faces' chosen bonds, the layers and a small dipole, and kept it from crystallising. It was chosen from several such quenches for a clean gap and a weak field in the channel, in r²SCAN. r²SCAN made and undid 24 defects in it, to let it settle, and relaxed its atoms and its period. A real interface has many local structures, and this is only one model.", "method": "Plane-wave PAW DFT in our DFT code, with waves that fade out about a cutoff of 510 eV and end at 561, the one k-point (¼, ¼, ¼) and 0.01 eV of Gaussian smearing. The meta-GGA r²SCAN and the screened hybrid HSE06 each relaxed all the atoms, at a fixed lattice. The learned potential PET-MAD, which knows no charge, relaxed 74 starts near this site and proposed 25 forms. Rough neutral single points, and then the relaxed states' orbitals, suggested which charges could be stable with the Fermi level between about -1.6 and 2.6 eV on HSE06's scale below. No charge past ±4 was tried, nor past ±2 in a cell that differs from the clean one only by an O atom or an added H. r²SCAN relaxed the likeliest forms, and some that were built by rule, with the charge +2, +1, 0, −1 or −2. In each charge that it held, it also relaxed any new form among the lowest two that another learned potential found from those forms and 32 or more distortions. That search had two rounds, whose starts and forms are counted together, repeats included. The second had more and other distortions, and handed up to twice as many forms to r²SCAN. HSE06 relaxed the lowest of them and further starts, with the charge +2, +1, 0, −1 or −2. Each charge's lowest state was then solved again, in every functional, with a free spin and a search for lower electronic states. A charge counts only if it stays at the defect. Its periodic images are removed by this study's own solution of Komsa and Pasquarello's model, with a Gaussian charge and a fitted dipole between layers of calculated permittivity, lined up at the far atoms. As a check, HSE06 relaxed each state again in a cell of twice the area, without that search. A layer's band edges are calculated apart, in the same functional on a k-mesh, and lined up by the potential at its inner atoms. They are the bulk material's, and lack a thin layer's confinement, though a monolayer's are those of the lone sheet. A crystal's have r²SCAN's shift from spin–orbit coupling, which nothing else has, and a glass's lie in the tails of its bands. No energy has vibrations or temperature.", "known_errors": "Against 10 measured levels of dangling bonds at Si and SiC under SiO₂, HSE06 was 0.58 eV off on average (28% of the gap). That failed our check, as it did no better between like cases than predicting no change. On Si its +1/0 levels were on average 0.31 eV too low (28%), and its 0/−1 levels 0.13 eV too high (12%). On SiC those of a C adatom over a second-layer C, which may not be the measured centre, were 2.01 eV too high (62%). Against 46 measured levels of main-group defects in bulk crystals, placed in the middle of such stacks' channels, HSE06 gave a value for 43, and was 0.13 eV off on average (7% of the gap). That missed our marks, but beat predicting no change between like cases. Against 24 measured levels of transition metals placed likewise, HSE06 was 0.18 eV off on average (13% of the gap). That passed our check. Against 9 measured levels in insulators, which are less surely assigned, HSE06 gave a value for 7, and was 0.54 eV off on average (8% of the insulator's calculated gap), mostly too low. That missed our marks, but beat predicting no change between like cases. Against 36 measured valence offsets at insulators, HSE06 was 0.73 eV off on average (36% of their size), mostly too low. That missed our marks, but beat predicting no change between like cases. HSE06's isotropic hyperfine couplings were a median of 22% from 9 measured ones. That missed our marks, but beat predicting no change between like cases. A 4×4 k-mesh moved r²SCAN's formation energies of seven defects by up to 0.03 eV (about 1%) in a stack on Si that is 12 Å wide, and a Si vacancy's by 0.18 eV (about 5%) in one of 11 Å. The search for forms had one round unless the method says two, and it can miss a lower one, above all in a glass. After one round, a harder search put some charge over 0.1 eV lower in r²SCAN in 18 of 70 random defects, by 0.55 eV on average (19% of those formation energies) and up to 1.3. After two, a third round did so in 8 of 50 others, by 0.47 eV on average (23% of those formation energies) and up to 1.0. A state with fewer than two unpaired electrons had our DFT code's light search for lower electronic states, and its standard one lowered none of 180 such states. In 139 defects, VASP's r²SCAN levels on the same structures differed by 0.02 eV on average (0.8% of the first layer's HSE06 gap).", "notes": ["In HSE06's charge −1 and −2 the defect's rebonding has left Si20 short of a bond, about 5 Å away and 3.2 Å into the Si from interface 2, the lower (001) face of Si under HfSiO₄. In HSE06's charge −1 and −2 the defect's rebonding has left Si22 short of a bond, about 5 Å away and 3.1 Å into the Si from interface 2, the lower (001) face of Si under HfSiO₄. A carrier on such an atom counts as staying at the defect, but the place given and the model of the images don't follow it there. ", "A cell of twice the area moves HSE06's energy of charge +2 by +0.23 eV and +1 by +0.24 eV, so the values aren't converged to better than that.", "In charge +2 it lies 1.7 Å into the Si from interface 2, the lower (001) face of Si under HfSiO₄.", "In charge +1 it lies 1.8 Å into the Si from interface 2, the lower (001) face of Si under HfSiO₄.", "At a level outside the gap of Si, one of the two charges would in time give its carrier to those bands. It stays at the defect here, since this thin cell's gap is wider or its own atoms hold it."], "conventions": "Edges, levels and orbitals count from each functional's own valence edge of Si, where that layer comes nearest to the defect. A formation energy has the Fermi level there, and exchanges atoms with O₂ molecules. Atoms keep their numbers in the clean stack. The near atoms' places count from the defect's centre, with z across the layers. Each is at its periodic image nearest that, so a bond may cross the cell's edge. An IAO charge is an atom's charge in our DFT code's intrinsic atomic orbitals. A distortion includes any shift of whole layers against each other, which so small a cell can exaggerate.", "band_edges_eV": {"HSE06": {"Si": {"valence": 0.0, "conduction": 1.13}, "amorphous HfSiO₄": {"valence": -3.33, "conduction": 2.57}}, "HISS": {"Si": {"valence": 0.0, "conduction": 1.41}, "amorphous HfSiO₄": {"valence": -3.78, "conduction": 2.96}}, "TASK": {"Si": {"valence": 0.0, "conduction": 1.0}, "amorphous HfSiO₄": {"valence": -3.08, "conduction": 2.63}}, "r²SCAN": {"Si": {"valence": 0.0, "conduction": 0.76}, "amorphous HfSiO₄": {"valence": -2.79, "conduction": 1.96}}, "G₀W₀ from HSE06, in the bulk crystal, on HSE06's scale, with no like correction to the defect's levels": {"known_error": "G₀W₀'s edges aren't shown to be better than the hybrids'. It has no vertex terms or vibrations, its gap of Si is 1.41 eV, or 26% over the 1.12 measured at room temperature, and a start from r²SCAN made seven crystals' gaps 6 to 15% narrower.", "Si": {"valence": -0.55, "conduction": 0.86}}}, "lowest held charges as the Fermi level rises through the gap of Si": {"HSE06": ["0"], "HISS": ["0"], "TASK": ["0"], "r²SCAN": ["0"]}, "charge_transition_levels": [{"charges": "+2/+1", "eV": {"HSE06": 0.23, "HISS": 0.3, "TASK": -0.01, "r²SCAN": -0.02}, "against Si": {"in the gap": ["HSE06", "HISS"], "under the valence edge": ["TASK", "r²SCAN"]}, "in_HSE06": {"both_charges_can_be_the_lowest": false, "mass_weighted_distortion_angstrom_root_u": 7.7, "note": "The two charges differ in their bonds, so the distortion and any relaxation energy include that rebonding, which may have a barrier.", "from the edges of Si, eV": {"over_valence": 0.23, "under_conduction": 0.9}, "from the edges of amorphous HfSiO₄, eV": {"over_valence": 3.56, "under_conduction": 2.34}, "at the fixed atoms of charge +2": {"vertical_level_eV": 0.79, "relaxation_energy_eV": 0.56}, "eV in a cell of twice the area": 0.24}}, {"charges": "+2/0", "eV": {"HSE06": -1.12, "HISS": -1.11, "TASK": -1.6, "r²SCAN": -1.3}, "against Si": {"under the valence edge": ["HSE06", "HISS", "TASK", "r²SCAN"]}, "in_HSE06": {"both_charges_can_be_the_lowest": true, "mass_weighted_distortion_angstrom_root_u": 23.5, "note": "The two charges differ in their bonds, so the distortion and any relaxation energy include that rebonding, which may have a barrier.", "from the edges of Si, eV": {"over_valence": -1.12, "under_conduction": 2.24}, "from the edges of amorphous HfSiO₄, eV": {"over_valence": 2.22, "under_conduction": 3.68}, "eV in a cell of twice the area": -1.3}}, {"charges": "+1/0", "eV": {"HSE06": -2.46, "HISS": -2.52, "TASK": -3.2, "r²SCAN": -2.57}, "against Si": {"under the valence edge": ["HSE06", "HISS", "TASK", "r²SCAN"]}, "in_HSE06": {"both_charges_can_be_the_lowest": false, "mass_weighted_distortion_angstrom_root_u": 24.9, "note": "The two charges differ in their bonds, so the distortion and any relaxation energy include that rebonding, which may have a barrier.", "from the edges of Si, eV": {"over_valence": -2.46, "under_conduction": 3.59}, "from the edges of amorphous HfSiO₄, eV": {"over_valence": 0.87, "under_conduction": 5.03}, "at the fixed atoms of charge +1": {"vertical_level_eV": 1.13, "relaxation_energy_eV": 3.59}, "eV in a cell of twice the area": -2.84}}, {"charges": "0/−1", "eV": {"HSE06": 3.77, "HISS": 4.35, "TASK": 3.84, "r²SCAN": 3.35}, "against Si": {"over the conduction edge": ["HSE06", "HISS", "TASK", "r²SCAN"]}, "in_HSE06": {"both_charges_can_be_the_lowest": false, "mass_weighted_distortion_angstrom_root_u": 11.3, "note": "The two charges differ in their bonds, so the distortion and any relaxation energy include that rebonding, which may have a barrier.", "from the edges of Si, eV": {"over_valence": 3.77, "under_conduction": -2.64}, "from the edges of amorphous HfSiO₄, eV": {"over_valence": 7.1, "under_conduction": -1.2}, "eV in a cell of twice the area": 4.02}}, {"charges": "0/−2", "eV": {"HSE06": 2.37, "HISS": 2.79, "TASK": 2.32, "r²SCAN": 2.06}, "against Si": {"over the conduction edge": ["HSE06", "HISS", "TASK", "r²SCAN"]}, "in_HSE06": {"both_charges_can_be_the_lowest": true, "mass_weighted_distortion_angstrom_root_u": 11.9, "note": "The two charges differ in their bonds, so the distortion and any relaxation energy include that rebonding, which may have a barrier.", "from the edges of Si, eV": {"over_valence": 2.37, "under_conduction": -1.24}, "from the edges of amorphous HfSiO₄, eV": {"over_valence": 5.7, "under_conduction": 0.2}, "eV in a cell of twice the area": 2.41}}, {"charges": "−1/−2", "eV": {"HSE06": 0.96, "HISS": 1.24, "TASK": 0.8, "r²SCAN": 0.76}, "against Si": {"in the gap": ["HSE06", "HISS", "TASK"], "over the conduction edge": ["r²SCAN"]}, "in_HSE06": {"both_charges_can_be_the_lowest": false, "mass_weighted_distortion_angstrom_root_u": 1.8, "from the edges of Si, eV": {"over_valence": 0.96, "under_conduction": 0.16}, "from the edges of amorphous HfSiO₄, eV": {"over_valence": 4.3, "under_conduction": 1.6}, "eV in a cell of twice the area": 0.81}}], "U = E(q+1) + E(q−1) − 2E(q), in eV, by q": {"+1": {"HSE06": -2.69, "HISS": -2.82, "TASK": -3.19, "r²SCAN": -2.55}, "0": {"HSE06": 6.23, "HISS": 6.86, "TASK": 7.04, "r²SCAN": 5.92}, "−1": {"HSE06": -2.8, "HISS": -3.11, "TASK": -3.04, "r²SCAN": -2.59}}, "charge_states": [{"charge": "+2", "formation_energy_eV": {"HSE06": -1.63, "HISS": -2.01, "r²SCAN": -1.4}, "in_HSE06": {"net_spin_moment_mu_B": 0, "atoms": [{"atom": "O235", "bonds_angstrom": {"Si14": 1.801, "Si6": 1.853, "Si24": 1.868}, "bond_angles_degrees": [111.5, 113.4, 134.3], "iao_charge": -0.79}, {"atom": "Si3", "bonds_angstrom": {"O121": 1.594, "O117": 1.645, "O173": 1.865, "Si14": 2.393}, "bond_angles_degrees": [99.8, 104.4, 105.9, 110.5, 113.2, 122.0], "iao_charge": 1.34, "iao_charge_in_the_clean_stack": 1.07}, {"atom": "Si11", "bonds_angstrom": {"Si19": 2.32, "Si20": 2.346, "Si4": 2.392, "Si14": 2.517}, "bond_angles_degrees": [93.9, 95.9, 106.5, 111.3, 116.5, 131.2], "iao_charge": -0.06, "iao_charge_in_the_clean_stack": -0.2}, {"atom": "Si6", "bonds_angstrom": {"O124": 1.618, "O118": 1.622, "O235": 1.853, "Si13": 2.362}, "bond_angles_degrees": [96.4, 104.5, 107.9, 109.3, 117.0, 120.3], "iao_charge": 1.35, "iao_charge_in_the_clean_stack": 1.05}, {"atom": "Si14", "bonds_angstrom": {"O235": 1.801, "Si3": 2.393, "Si17": 2.409, "Si11": 2.517}, "bond_angles_degrees": [92.0, 93.3, 109.0, 110.1, 124.4, 131.8], "iao_charge": 0.36, "iao_charge_in_the_clean_stack": -0.16}, {"atom": "Si24", "bonds_angstrom": {"O235": 1.868, "Si29": 2.354, "Si15": 2.36, "Si32": 2.456}, "bond_angles_degrees": [105.3, 106.5, 107.3, 108.0, 114.0, 115.9], "iao_charge": 0.41, "iao_charge_in_the_clean_stack": 0.01}], "new_bonds_angstrom": {"Si3–O173": 1.86, "Si6–O235": 1.85, "Si11–Si14": 2.52, "Si14–O235": 1.8, "Si24–O235": 1.87, "Hf152–O212": 2.55}, "broken_bonds_angstrom": {"Si3–Si11": 3.53, "Si6–Si14": 3.02, "Si14–Si24": 3.07}, "largest_move_of_a_host_atom_angstrom": {"within 5 Å": 1.32, "beyond": 0.38}, "included_correction_for_periodic_images_eV": 0.11, "near_atoms_angstrom": {"Si13": [0.46, 0.53, 1.2], "Si5": [-0.35, -1.44, -0.15], "O123": [-0.78, -1.48, -1.69], "Si6": [2.11, 1.96, 0.3], "H120": [-2.57, 1.3, -0.89], "Si21": [-0.93, 1.96, 2.48], "Si8": [1.49, -2.97, 0.02], "Si22": [1.9, -0.67, 2.67], "Si12": [-2.15, -2.26, 1.25], "O124": [1.79, 2.67, -1.12], "O118": [3.44, 1.06, 0.01], "Si16": [3.21, -2.0, 1.26], "O210": [-3.07, -0.11, -2.59], "H126": [1.9, -3.35, -1.36], "Si2": [-3.63, 2.01, -0.16], "Si10": [-2.29, 3.44, 1.17], "O235": [2.61, 3.5, 1.2], "Si15": [0.44, -4.77, 1.11], "Si29": [0.49, 3.29, 3.87], "Si4": [-3.57, -3.86, 0.11], "Si24": [1.74, 4.64, 2.4], "O117": [-4.71, 2.61, -1.33], "O173": [3.74, 3.64, -2.61], "Si14": [4.38, 3.81, 1.07], "Si17": [4.93, 2.08, 2.66], "Si19": [4.54, -3.41, 2.63], "Si3": [5.01, 3.77, -1.24], "Si20": [-3.51, 4.71, 2.75], "Si32": [3.21, -4.91, 3.85], "Si11": [-5.13, -5.03, 1.5], "O121": [-5.18, 5.13, -1.65]}}, "change of HSE06's formation energy in a cell of twice the area, eV": 0.23, "higher_forms_without_the_electronic_search": {"HSE06": [{"eV_higher": 0.04, "net_spin_moment_mu_B": 0, "new_bonds_angstrom": {"Si3–O173": 1.89, "Si11–Si14": 2.45, "Si14–O235": 1.65, "Si24–O235": 1.68, "Hf152–O212": 2.54}, "broken_bonds_angstrom": {"Si3–Si11": 3.51, "Si6–Si14": 3.7, "Si14–Si24": 3.05}}], "r²SCAN": [{"eV_higher": 0.06, "net_spin_moment_mu_B": 0, "new_bonds_angstrom": {"Si3–O173": 1.89, "Si11–Si14": 2.46, "Si14–O235": 1.65, "Si24–O235": 1.68, "Hf152–O212": 2.54}, "broken_bonds_angstrom": {"Si3–Si11": 3.51, "Si6–Si14": 3.66, "Si14–Si24": 3.05}}, {"eV_higher": 0.27, "net_spin_moment_mu_B": 0, "new_bonds_angstrom": {"Si11–Si14": 2.46, "Si14–O235": 1.64, "Si24–O235": 1.7}, "broken_bonds_angstrom": {"Si3–Si11": 3.29, "Si6–Si14": 3.75, "Si14–Si24": 3.01}}]}}, {"charge": "+1", "formation_energy_eV": {"HSE06": -1.4, "HISS": -1.71, "r²SCAN": -1.43}, "in_HSE06": {"net_spin_moment_mu_B": 1, "atoms": [{"atom": "O235", "bonds_angstrom": {"Si14": 1.636, "Si24": 1.663}, "bond_angles_degrees": [136.0], "iao_charge": -0.88}, {"atom": "Si6", "bonds_angstrom": {"O118": 1.628, "O124": 1.65, "Si13": 2.346}, "bond_angles_degrees": [102.1, 110.8, 115.8], "iao_charge": 0.95, "iao_charge_in_the_clean_stack": 1.05}, {"atom": "Si3", "bonds_angstrom": {"O121": 1.594, "O117": 1.644, "O173": 1.87, "Si14": 2.375}, "bond_angles_degrees": [98.9, 105.0, 107.1, 110.8, 111.3, 122.3], "iao_charge": 1.32, "iao_charge_in_the_clean_stack": 1.07}, {"atom": "Si11", "bonds_angstrom": {"Si20": 2.328, "Si19": 2.34, "Si4": 2.362, "Si14": 2.464}, "bond_angles_degrees": [97.2, 98.4, 106.6, 107.1, 114.9, 132.0], "iao_charge": -0.12, "iao_charge_in_the_clean_stack": -0.2}, {"atom": "Si14", "bonds_angstrom": {"O235": 1.636, "Si3": 2.375, "Si17": 2.413, "Si11": 2.464}, "bond_angles_degrees": [92.8, 108.1, 109.9, 110.3, 114.3, 120.2], "iao_charge": 0.49, "iao_charge_in_the_clean_stack": -0.16}, {"atom": "Si24", "bonds_angstrom": {"O235": 1.663, "Si15": 2.322, "Si32": 2.376, "Si29": 2.382}, "bond_angles_degrees": [95.9, 106.7, 107.1, 109.7, 116.6, 121.1], "iao_charge": 0.55, "iao_charge_in_the_clean_stack": 0.01}], "new_bonds_angstrom": {"Si3–O173": 1.87, "Si11–Si14": 2.46, "Si14–O235": 1.64, "Si24–O235": 1.66, "Hf152–O212": 2.58}, "broken_bonds_angstrom": {"Si3–Si11": 3.51, "Si6–Si14": 3.25, "Si14–Si24": 3.06}, "largest_move_of_a_host_atom_angstrom": {"within 5 Å": 1.33, "beyond": 0.43}, "hirshfeld_spins": {"Si6": 0.41, "Si13": 0.11, "O118": 0.06}, "hyperfine_couplings_MHz": [{"atom": "Si6", "isotope": "Si-29", "isotropic": -486.1, "principal_values": [-587.4, -438.1, -432.8]}, {"atom": "Si13", "isotope": "Si-29", "isotropic": -93.0, "principal_values": [-122.9, -79.7, -76.4]}, {"atom": "Si14", "isotope": "Si-29", "isotropic": -44.4, "principal_values": [-51.5, -42.4, -39.2]}, {"atom": "O118", "isotope": "O-17", "isotropic": -15.8, "principal_values": [-38.0, -5.2, -4.2]}], "included_correction_for_periodic_images_eV": -0.03, "near_atoms_angstrom": {"Si13": [0.4, 0.42, 1.16], "Si5": [-0.41, -1.5, -0.12], "O123": [-0.77, -1.53, -1.7], "Si6": [2.21, 1.58, 0.21], "H120": [-2.72, 1.2, -0.87], "Si21": [-0.88, 1.95, 2.46], "O124": [1.84, 2.53, -1.09], "Si22": [1.87, -0.72, 2.65], "Si8": [1.42, -3.03, 0.08], "O118": [3.29, 0.54, -0.42], "Si12": [-2.27, -2.21, 1.23], "O210": [-2.96, -0.18, -2.65], "Si16": [3.2, -2.13, 1.3], "H126": [1.81, -3.46, -1.29], "Si2": [-3.72, 1.98, -0.12], "Si10": [-2.3, 3.38, 1.18], "Si15": [0.3, -4.7, 1.25], "Si29": [0.53, 3.34, 3.82], "Si4": [-3.59, -3.89, 0.11], "O235": [2.71, 4.41, 1.25], "O117": [-4.78, 2.61, -1.29], "Si17": [4.7, 2.14, 2.59], "Si24": [1.76, 4.91, 2.52], "O173": [3.73, 3.6, -2.63], "Si14": [4.26, 3.94, 1.05], "Si19": [4.56, -3.47, 2.68], "Si3": [4.95, 3.77, -1.22], "Si20": [-3.51, 4.68, 2.76], "Si32": [3.17, -4.8, 4.02], "Si11": [-5.1, -5.06, 1.5], "O121": [-5.2, 5.11, -1.69]}}, "change of HSE06's formation energy in a cell of twice the area, eV": 0.24, "higher_forms_without_the_electronic_search": {"r²SCAN": [{"eV_higher": 0.09, "net_spin_moment_mu_B": 1, "new_bonds_angstrom": {"Si3–O173": 1.93, "Si6–O235": 1.66, "Si11–Si14": 2.37, "Si24–O235": 1.72, "Hf152–O212": 2.62}, "broken_bonds_angstrom": {"Si3–Si11": 3.53, "Si6–Si14": 3.41, "Si14–Si24": 3.12}}]}}, {"charge": "0", "formation_energy_eV": {"HSE06": -3.86, "HISS": -4.22, "r²SCAN": -4.0}, "in_HSE06": {"net_spin_moment_mu_B": 0, "atoms": [{"atom": "O235", "bonds_angstrom": {"Si5": 1.639, "Si13": 1.66}, "bond_angles_degrees": [131.9], "iao_charge": -0.89}, {"atom": "Si5", "bonds_angstrom": {"O123": 1.602, "O235": 1.639, "Si12": 2.37, "Si8": 2.416}, "bond_angles_degrees": [105.3, 108.7, 109.1, 109.6, 111.4, 112.5], "iao_charge": 1.1, "iao_charge_in_the_clean_stack": 0.64}, {"atom": "Si13", "bonds_angstrom": {"O235": 1.66, "Si6": 2.323, "Si21": 2.343, "Si22": 2.368}, "bond_angles_degrees": [96.8, 104.5, 107.9, 115.2, 115.4, 116.5], "iao_charge": 0.48, "iao_charge_in_the_clean_stack": -0.15}], "new_bonds_angstrom": {"Si5–O235": 1.64, "Si13–O235": 1.66}, "broken_bonds_angstrom": {"Si5–Si13": 3.01}, "largest_move_of_a_host_atom_angstrom": {"within 5 Å": 0.43, "beyond": 0.19}, "included_correction_for_periodic_images_eV": 0.0, "near_atoms_angstrom": {"O235": [0.0, 0.0, 0.0], "Si5": [-0.37, -1.57, -0.3], "Si13": [0.73, 0.74, 1.29], "O123": [-0.95, -1.79, -1.78], "Si6": [2.34, 1.89, 0.08], "O124": [1.61, 2.46, -1.27], "Si12": [-2.04, -2.13, 1.28], "H120": [-2.87, 1.47, -0.93], "Si8": [1.55, -3.0, 0.0], "Si21": [-0.68, 2.03, 2.64], "Si22": [1.98, -0.7, 2.71], "O118": [3.4, 0.74, -0.4], "O210": [-3.08, -0.13, -2.61], "Si16": [3.28, -2.04, 1.29], "Si2": [-3.57, 2.15, 0.17], "Si10": [-2.03, 3.43, 1.33], "H126": [2.06, -3.48, -1.32]}}, "change of HSE06's formation energy in a cell of twice the area, eV": -0.13, "higher_forms_without_the_electronic_search": {"r²SCAN": [{"eV_higher": 0.51, "net_spin_moment_mu_B": 0, "new_bonds_angstrom": {"Si6–O235": 1.61, "Si14–O235": 1.64}, "broken_bonds_angstrom": {"Si6–Si14": 3.03}}, {"eV_higher": 0.69, "net_spin_moment_mu_B": 0, "new_bonds_angstrom": {"Si6–O235": 1.6, "Si13–O235": 1.63}, "broken_bonds_angstrom": {"Si6–Si13": 3.04}}, {"eV_higher": 0.72, "net_spin_moment_mu_B": 0, "new_bonds_angstrom": {"Si14–O235": 1.64, "Si24–O235": 1.64}, "broken_bonds_angstrom": {"Si14–Si24": 3.11}}, {"eV_higher": 1.63, "net_spin_moment_mu_B": 0, "new_bonds_angstrom": {"Si6–Si199": 2.29, "Si6–O235": 1.61, "Si13–O124": 1.67, "Si14–O235": 1.64}, "broken_bonds_angstrom": {"Si6–Si13": 2.95, "Si6–Si14": 3.01, "O124–Si199": 3.25}}, {"eV_higher": 2.3, "net_spin_moment_mu_B": 0, "new_bonds_angstrom": {"Si6–O235": 1.63, "Si11–Si14": 2.4, "Si24–O235": 1.72}, "broken_bonds_angstrom": {"Si3–Si11": 2.94, "Si6–Si14": 3.52}}, {"eV_higher": 3.45, "net_spin_moment_mu_B": 2, "new_bonds_angstrom": {"Si10–O235": 1.68, "Si13–O235": 1.71}, "broken_bonds_angstrom": {"Si10–Si20": 3.53, "Si13–Si22": 2.98}}]}}, {"charge": "−1", "formation_energy_eV": {"HSE06": -0.09, "HISS": 0.12, "r²SCAN": -0.65}, "in_HSE06": {"net_spin_moment_mu_B": 1, "atoms": [{"atom": "O235", "bonds_angstrom": {"Si10": 1.697, "Si13": 1.71}, "bond_angles_degrees": [114.5], "iao_charge": -0.94}, {"atom": "Si10", "bonds_angstrom": {"O235": 1.697, "Si2": 2.317, "Si21": 2.375, "Si7": 2.393}, "bond_angles_degrees": [87.5, 94.3, 107.9, 114.2, 119.5, 122.5], "iao_charge": 0.36, "iao_charge_in_the_clean_stack": -0.16}, {"atom": "Si20", "bonds_angstrom": {"Si28": 2.34, "Si25": 2.343, "Si11": 2.346}, "bond_angles_degrees": [102.0, 103.2, 106.7], "iao_charge": -0.17, "iao_charge_in_the_clean_stack": 0.0}, {"atom": "Si13", "bonds_angstrom": {"O235": 1.71, "Si6": 2.346, "Si5": 2.415, "Si21": 2.457}, "bond_angles_degrees": [84.6, 96.5, 97.9, 111.5, 117.1, 130.7], "iao_charge": 0.35, "iao_charge_in_the_clean_stack": -0.15}, {"atom": "Si22", "bonds_angstrom": {"Si31": 2.355, "Si16": 2.36, "Si30": 2.367}, "bond_angles_degrees": [106.6, 107.8, 109.5], "iao_charge": -0.1, "iao_charge_in_the_clean_stack": -0.01}], "new_bonds_angstrom": {"Si10–O235": 1.7, "Si13–O235": 1.71}, "broken_bonds_angstrom": {"Si10–Si20": 3.11, "Si13–Si22": 2.81}, "largest_move_of_a_host_atom_angstrom": {"within 5 Å": 0.91, "beyond": 0.14}, "hirshfeld_spins": {"Si22": 0.22, "Si20": 0.19, "Si13": 0.08, "Si21": 0.08}, "hyperfine_couplings_MHz": [{"atom": "Si22", "isotope": "Si-29", "isotropic": -194.0, "principal_values": [-257.5, -162.8, -161.7]}, {"atom": "Si20", "isotope": "Si-29", "isotropic": -188.4, "principal_values": [-238.3, -163.8, -163.1]}, {"atom": "Si10", "isotope": "Si-29", "isotropic": -107.0, "principal_values": [-115.6, -104.7, -100.7]}, {"atom": "Si13", "isotope": "Si-29", "isotropic": -86.0, "principal_values": [-94.6, -85.1, -78.4]}], "included_correction_for_periodic_images_eV": 0.03, "near_atoms_angstrom": {"Si13": [0.28, 0.72, 0.77], "Si5": [-0.24, -1.44, -0.16], "O235": [-0.84, 1.61, -0.16], "O123": [-0.76, -1.58, -1.7], "Si6": [2.24, 1.76, 0.01], "Si12": [-2.03, -2.14, 1.26], "O124": [1.68, 2.5, -1.34], "Si22": [1.87, -0.67, 2.64], "Si10": [-1.67, 2.81, 0.7], "Si21": [-0.7, 1.93, 2.68], "Si8": [1.52, -3.05, 0.07], "O118": [3.38, 0.68, -0.45], "H120": [-3.52, 1.37, -1.23], "O210": [-2.95, -0.21, -2.71], "Si16": [3.24, -2.05, 1.31], "H126": [1.97, -3.47, -1.29], "Si2": [-3.77, 2.08, 0.04], "Si31": [0.59, -2.09, 4.01], "Si7": [-1.05, 4.94, -0.2], "Si30": [3.28, 0.67, 3.98], "Si20": [-3.32, 4.56, 2.68], "Si28": [-2.13, -4.87, 4.06], "Si11": [-4.78, -4.9, 1.52], "Si25": [-4.8, 3.37, 4.06]}}, "change of HSE06's formation energy in a cell of twice the area, eV": 0.12}, {"charge": "−2", "formation_energy_eV": {"HSE06": 0.87, "HISS": 1.36, "r²SCAN": 0.11}, "in_HSE06": {"net_spin_moment_mu_B": 0, "atoms": [{"atom": "O235", "bonds_angstrom": {"Si10": 1.694, "Si13": 1.743}, "bond_angles_degrees": [112.1], "iao_charge": -0.96}, {"atom": "Si10", "bonds_angstrom": {"O235": 1.694, "Si2": 2.31, "Si21": 2.338, "Si7": 2.383}, "bond_angles_degrees": [88.0, 95.8, 108.2, 113.9, 119.2, 122.2], "iao_charge": 0.37, "iao_charge_in_the_clean_stack": -0.16}, {"atom": "Si20", "bonds_angstrom": {"Si11": 2.34, "Si28": 2.346, "Si25": 2.353}, "bond_angles_degrees": [99.2, 100.9, 103.5], "iao_charge": -0.27, "iao_charge_in_the_clean_stack": 0.0}, {"atom": "Si13", "bonds_angstrom": {"O235": 1.743, "Si6": 2.334, "Si21": 2.387, "Si5": 2.399}, "bond_angles_degrees": [85.3, 95.7, 96.1, 112.1, 116.6, 130.9], "iao_charge": 0.33, "iao_charge_in_the_clean_stack": -0.15}, {"atom": "Si22", "bonds_angstrom": {"Si16": 2.352, "Si31": 2.365, "Si30": 2.375}, "bond_angles_degrees": [104.6, 106.0, 106.2], "iao_charge": -0.21, "iao_charge_in_the_clean_stack": -0.01}], "new_bonds_angstrom": {"Si10–O235": 1.69, "Si13–O235": 1.74}, "broken_bonds_angstrom": {"Si10–Si20": 3.06, "Si13–Si22": 2.71}, "largest_move_of_a_host_atom_angstrom": {"within 5 Å": 0.94, "beyond": 0.16}, "included_correction_for_periodic_images_eV": 0.03, "near_atoms_angstrom": {"Si13": [0.28, 0.72, 0.81], "Si5": [-0.24, -1.43, -0.12], "O235": [-0.82, 1.62, -0.2], "O123": [-0.76, -1.58, -1.68], "Si6": [2.22, 1.75, 0.03], "Si22": [1.84, -0.64, 2.56], "Si12": [-2.03, -2.15, 1.28], "O124": [1.68, 2.5, -1.34], "Si21": [-0.71, 1.92, 2.62], "Si10": [-1.67, 2.79, 0.68], "Si8": [1.51, -3.04, 0.09], "O118": [3.36, 0.67, -0.44], "O210": [-2.94, -0.22, -2.7], "H120": [-3.56, 1.38, -1.24], "Si16": [3.25, -2.07, 1.33], "H126": [1.94, -3.48, -1.27], "Si2": [-3.78, 2.08, 0.05], "Si31": [0.62, -2.07, 3.98], "Si7": [-1.08, 4.94, -0.18], "Si30": [3.26, 0.64, 3.96], "Si20": [-3.29, 4.53, 2.61], "Si28": [-2.17, -4.88, 4.05], "Si11": [-4.79, -4.9, 1.56], "Si25": [-4.78, 3.41, 4.03]}}, "change of HSE06's formation energy in a cell of twice the area, eV": -0.04, "higher_forms_without_the_electronic_search": {"r²SCAN": [{"eV_higher": 0.43, "net_spin_moment_mu_B": 0, "new_bonds_angstrom": {"Si6–O235": 1.8, "Si21–O235": 1.72}, "broken_bonds_angstrom": {"Si21–Si26": 2.79}}, {"eV_higher": 0.5, "net_spin_moment_mu_B": 0, "new_bonds_angstrom": {"Si7–O235": 1.82, "Si21–O235": 1.72}, "broken_bonds_angstrom": {"Si21–Si26": 2.97}}]}}], "agreement_of_the_functionals": {"formation_energies_of_one_sign": "4 of 5"}, "run_times": ["r²SCAN relaxation in our DFT code (234 atoms): 97 s on 16 vCPUs (AMD EPYC).", "search of the defect's forms with the learned potential PET-MAD, 2 runs (235 atoms): 351 to 424 s each on 16 vCPUs (AMD EPYC, Intel Xeon).", "r²SCAN single point with a search for lower states in our DFT code (234 atoms): 191 s on 16 vCPUs (AMD EPYC).", "r²SCAN rough single points on the proposed forms in our DFT code, 7 runs (235 atoms): 47 to 185 s each on 16 vCPUs (AMD EPYC 9755, Intel Xeon 6975P-C).", "r²SCAN relaxation in our DFT code, 33 runs (234 to 235 atoms): 11 to 21 s each on one H100.", "relaxations with a learned potential, and not DFT, 10 runs (235 atoms): 8 to 17 s each on one shared H100.", "r²SCAN single point with a search for lower states in our DFT code, 6 runs (235 atoms): 14 to 22 s each on one H100.", "HSE06 relaxation in our DFT code (234 atoms): 419 s on 16 vCPUs (AMD EPYC).", "HSE06 single point with a search for lower states in our DFT code (234 atoms): 46 s on one H200.", "HSE06 relaxation in our DFT code, 11 runs (235 to 469 atoms): 17 to 104 s each on one H100.", "HSE06 single point with a search for lower states in our DFT code, 8 runs (235 atoms): 43 to 131 s each on one H100.", "HISS single point with a search for lower states in our DFT code, 6 runs (234 to 235 atoms): 60 to 94 s each on one H100.", "TASK single point with a search for lower states in our DFT code, 5 runs (235 atoms): 15 to 25 s each on one H100.", "TASK single point with a search for lower states in our DFT code (234 atoms): 209 s on 16 vCPUs (AMD EPYC).", "HSE06 relaxation in our DFT code (468 atoms): 43 s on one H200."]}